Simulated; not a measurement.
{"formula": "Sc4GeAs2Se", "space_group": "P2/m", "property": "optical response and colour of a metal", "method": {"name": "r²SCAN", "program": "dft", "known_error": "In our tests on 21 metals, its reflectance near 633 nm missed the measured one by 4 percentage points in the median, but by 19 to 28 in copper, TiN and AuAl₂, and in an earlier test by 38 in VN."}, "notes": ["The spectrum is that of independent particles, without local fields or spin–orbit coupling. The free electrons' damping isn't calculated, but taken as 0.1 eV. The transitions between bands are smeared by 0.1 eV, and their lifetimes, which would smooth peaks and dips, are left out.", "A reflectance is a flat surface's at normal incidence, and the colour is that of its mirror reflection in daylight. They and ε are means over polarisations. The film is free-standing and has that mean ε, and the sunlight is AM1.5G. The sphere is far smaller than the wavelength, and a value for a range is a mean over photon energy.", "The lowest plasmon is taken as the first energy at which ε₁ rises through zero with an ε₂ under 2, or under 5 if that zero is sharp. The strongest peak of energy loss can lie far higher. Over 8 eV ε₁ often grazes zero, so the plasmon can be many eV wide, and another zero could have counted. Its energy hasn't been tested against measurement."], "values": {"unscreened_plasma_energy_of_free_electrons_eV": 2.32, "least_unscreened_plasma_energy_over_polarisations_eV": 2.1, "polarisation_of_plasmon_and_onset": "in the direction in which the crystal conducts best", "lowest_plasmon_eV": 17.5, "interband_onset_eV": null, "reflectance_percent": {"450 nm": 40, "550 nm": 41, "633 nm": 41, "650 nm": 41}, "permittivity_at_633_nm": {"ε1": 8.1, "ε2": 13}, "interband_ε2": {"0.5 eV": 28, "0.75 eV": 15, "1 eV": 16, "1.25 eV": 13, "1.5 eV": 13, "2 eV": 13, "3 eV": 12, "5 eV": 7.8}, "colour_CIELAB": {"L*": 70, "a*": 1, "b*": 1, "C*": 1}, "sunlight_absorbed_by_an_opaque_piece_percent": 58, "daylight_through_a_10_nm_film_percent": 33, "width_of_hyperbolic_range_eV": 0.0, "absorption_of_a_small_sphere_in_water_um2_per_um3": {"400 to 700 nm": 14, "700 to 1350 nm": 6.2}, "mean_interband_ε2_from_800_to_2500_nm": 16}, "structure": {"cell": {"a": 6.71, "b": 3.867, "c": 6.737, "beta": 109.24}, "sites": [["Sc", "2m", 0.2556, 0, 0.7598], ["Sc", "2n", 0.2519, 0.5, 0.2475], ["Ge", "1a", 0, 0, 0], ["As", "1e", 0.5, 0.5, 0], ["As", "1g", 0.5, 0, 0.5], ["Se", "1f", 0, 0.5, 0.5]], "relaxed_in": "r²SCAN", "starting_structure": "a calculated one from the Alexandria database"}, "ground_state": {"method": "r²SCAN", "program": "dft", "energy_above_hull_meV_per_atom": 15, "magnetic_order": "none"}, "notes_on_the_results": {"notes": ["The free electrons' plasma energy is 2.32 eV (2.6 at 34° from a, 2.2 along b and 2.1 at 53° from c). The plasmon is given for light polarised in the direction in which the crystal conducts best. That polarisation's ε₁ first rises through zero at 0.53 eV, but with an ε₂ of 12 that is too damped to count as a plasmon. The lowest zero that is sharp, or has little loss, is the plasmon at 17.50 eV.", "For light polarised in the direction in which the crystal conducts best, the ε₂ of the transitions between bands is already over 1 at 0.3 eV, the lowest energy that is looked at, so no onset is given. A clear window, in which it stays under 1 just above the plasmon, is looked for only where the plasmon lies under 5 eV.", "At 633 nm, depending on the polarisation, the reflectance runs from 40 to 42%, a contrast of 2 points.", "The absorption of a small sphere of it in water has no strong, clear peak between 0.5 and 5 eV, but rises to 59 μm² per μm³ by 5 eV. The sphere's plasmon needs ε₁ near −3.5 and a small ε₂.", "From 5.74 eV to 6.82 eV, ε₁ is negative for one polarisation and positive for another, and that is the widest of several such stretches. But to count as hyperbolic it has to be larger in size than ε₂ in both, and no such range is 0.05 eV wide. Within that stretch it comes nearest at 6.21 eV, where ε is −0.81 + 6.2i along b and 0.84 + 6.4i at 33° from c."]}, "run_times": {"this_property": ["r²SCAN single point with independent-particle optics (8 atoms, 384 k-points, 192-point k-mesh for the optics, 122 bands, k·p interpolation between the k-points): 88 s on 4 vCPUs (AMD EPYC)."]}}